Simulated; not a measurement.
{"formula": "Mn2Si4O11", "space_group": "P-1", "property": "band gap and magnetic moments under pressure", "method": {"name": "r²SCAN+U (U = 1.7 eV on Mn), from cells of slightly less and more volume with the shape and atoms relaxed, at 0 K", "program": "dft", "known_error": "In our tests of r²SCAN on nine mostly stiff crystals without moments, the gap's dE/d ln V was on average 1.0 eV from the measured one and its dE/dP 7 meV per GPa, though a soft crystal's error per GPa can be many times that, and those tests say nothing of a magnet's slopes."}, "notes": ["The remaining notes are on the crystal's structure and ground state.", "In our tests on oxides, the gap in r²SCAN with a U missed measured ones by 0.5 eV on average, and was about as often too wide as too narrow.", "r²SCAN+U can choose the wrong magnetic order, or give one to a crystal that really has none."], "values": {"gap_slope_with_pressure_meV_per_GPa": 33.7, "gap_slope_with_log_volume_eV": -2.72, "least_direct_gap_slope_with_log_volume_eV": -2.4, "log_moment_slope_with_log_volume": 0.13, "hydrostatic_bulk_modulus_GPa": 80.6}, "structure": {"cell": {"a": 7.099, "b": 7.491, "c": 8.339, "alpha": 97.35, "beta": 104.09, "gamma": 110.37}, "sites": [["Mn", "2i", 0.1339, 0.3731, 0.1092], ["Mn", "2i", 0.3542, 0.6256, 0.8913], ["Si", "2i", 0.0584, 0.7991, 0.2879], ["Si", "2i", 0.2189, 0.0176, 0.8897], ["Si", "2i", 0.2283, 0.3778, 0.521], ["Si", "2i", 0.4867, 0.7956, 0.294], ["O", "2i", 0.0018, 0.9697, 0.2116], ["O", "2i", 0.0095, 0.233, 0.5455], ["O", "2i", 0.0795, 0.4016, 0.8695], ["O", "2i", 0.1556, 0.8047, 0.9365], ["O", "2i", 0.1915, 0.4252, 0.3378], ["O", "2i", 0.3067, 0.8561, 0.3363], ["O", "2i", 0.3224, 0.5776, 0.6671], ["O", "2i", 0.3459, 0.2105, 0.0479], ["O", "2i", 0.3675, 0.0256, 0.7687], ["O", "2i", 0.3815, 0.257, 0.5479], ["O", "2i", 0.3849, 0.6057, 0.1281]], "relaxed_in": "r²SCAN+U (U = 1.7 eV on Mn)", "starting_structure": "a calculated one from the Materials Project"}, "ground_state": {"method": "r²SCAN+U", "program": "dft", "energy_above_hull_meV_per_atom": 80, "band_gap_eV": 2.26, "magnetic_order": "ferrimagnetic"}, "notes_on_the_results": {"notes": ["With 2% less and more volume (steps of 0.02 in ln V), and the shape and atoms relaxed, in the same magnetic order, the pressure changes by +1.71 and −1.51 GPa, which is a bulk modulus of 80.6 GPa. Each 1% of volume changes a by 0.26%, b by 0.54% and c by 0.23%, and the angles too.", "The r²SCAN+U gap changes by +54 meV when squeezed and by −55 meV when stretched, so dE/d ln V is −2.72 eV and dE/dP is 33.7 meV per GPa.", "The least direct gap changes by +50 meV when squeezed and by −46 meV when stretched, so its dE/d ln V is −2.40 eV and its dE/dP is 29.8 meV per GPa.", "The integral of the spin density's size, which is 0.49 μB per atom, changes by −0.27% when squeezed and by +0.27% when stretched, so d ln m/d ln V is 0.13.", "The remaining notes are on the crystal's structure and ground state.", "Its opposed Mn moments are equal, as in an antiferromagnet, and it counts as ferrimagnetic only because no symmetry relates their sites."]}, "run_times": {"this_property": ["r²SCAN+U relaxation in a fixed cell, 11 runs (34 atoms, 112 k-points, spin-polarised): from 1.9 min (2 steps) to 6.7 min (8 steps) on 16 vCPUs (Intel Xeon), summing to 42 min.", "r²SCAN+U single point with band energies, 3 runs (34 atoms, 112 k-points, spin-polarised): from 46 s (bands at 52 k-points) to 88 s (bands at 53 k-points) on 16 vCPUs (Intel Xeon), summing to 3.4 min.", "Together these used 12 vCPU-hours."]}}